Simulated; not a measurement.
{"formula": "Ag2GeTe4", "space_group": "I-42m", "property": "electric field gradients and quadrupole couplings", "method": {"name": "r²SCAN+rVV10", "program": "dft", "known_error": "In our tests on 74 crystals, 83 quadrupole couplings of various elements lay typically 10% from the measured ones, and within 25% four times in five, though small ones can be far off."}, "notes": ["The gradients are for atoms at rest. Vzz is the tensor's principal value of largest size. A coupling is the size of eQVzz/h, for the isotope's tabulated quadrupole moment Q (Stone, IAEA, INDC(NDS)-0833, 2021).", "Spin–orbit coupling is left out, which can move the gradients at and beside Te. In our tests it moved some heavy elements' by next to nothing, and Bi's in Bi₂Se₃ by over half."], "caution": "Some of these results are doubtful; see the notes after them.", "values": {"sites": {"Ag": {"Vzz_1e21_V_per_m2": -3.5, "asymmetry": 0.0}, "Ge": {"Vzz_1e21_V_per_m2": -0.04, "asymmetry": 0.0, "Vzz_axis": "along c", "isotope": "73Ge", "quadrupole_coupling_size_MHz": 0.204, "highest_NQR_line_MHz": 0.034}, "Te": {"Vzz_1e21_V_per_m2": 34.9, "asymmetry": 0.49}}}, "structure": {"cell": {"a": 5.828, "c": 12.451}, "sites": [["Ag", "4d", 0, 0.5, 0.25], ["Ge", "2a", 0, 0, 0], ["Te", "8i", 0.2285, 0.2285, 0.3926]], "relaxed_in": "r²SCAN+rVV10", "starting_structure": "a calculated one from the Alexandria database"}, "ground_state": {"method": "r²SCAN+rVV10", "program": "dft", "energy_above_hull_meV_per_atom": 96, "magnetic_order": "none"}, "notes_on_the_results": {"notes": ["At Ge, a coarser mesh of k-points changes the gradient by 21%.", "By Löwdin's projections, Ge's p orbital along the axis of Vzz holds 0.84 electrons, and the two across it 0.82 each on average. These counts move charge from anions to cations, so they compare only between sites with like neighbours, and to about 0.03 electron. In our tests an imbalance of under 0.2 electron followed the gradient poorly.", "At Ag and Te, a coarser mesh of k-points may change the gradient by up to a quarter, or by 0.04 × 10²¹ V/m² where it is small.", "The remaining notes are on the crystal's structure and ground state.", "Spin–orbit coupling takes the ground state's density of states at the Fermi level from 0.77 to 0.60 per eV per atom. So large a change may come from a sharp peak, and is then unreliable."]}, "run_times": {"this_property": ["r²SCAN+rVV10 single point with electric field gradients, 2 runs (7 atoms): 11 s (972 k-points) and 18 s (2,025 k-points) on 16 vCPUs (AMD EPYC).", "r²SCAN+rVV10 single point (7 atoms, 400 k-points): 40 s on 4 vCPUs (Intel Xeon).", "Together these used 10 vCPU-minutes."]}}